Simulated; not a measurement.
{"formula": "ZnTiTeO6", "space_group": "P-31c", "property": "band gap under pressure", "method": {"name": "r²SCAN, from cells of slightly less and more volume with the shape and atoms relaxed, at 0 K", "program": "dft", "known_error": "In our tests of r²SCAN on nine mostly stiff crystals without moments, the gap's dE/d ln V was on average 1.0 eV from the measured one and its dE/dP 7 meV per GPa, though a soft crystal's error per GPa can be many times that."}, "notes": ["The slopes leave out spin–orbit coupling, which can change them.", "The remaining notes are on the crystal's structure and ground state.", "The gap in r²SCAN is typically 20 to 30% too narrow, by our tests."], "caution": "Some of these results are doubtful; see the notes after them.", "values": {"gap_slope_with_pressure_meV_per_GPa": 5.4, "gap_slope_with_log_volume_eV": -0.74, "least_direct_gap_slope_with_log_volume_eV": null, "hydrostatic_bulk_modulus_GPa": 136}, "structure": {"cell": {"a": 5.08, "c": 8.959}, "sites": [["Zn", "2b", 0, 0, 0], ["Ti", "2c", "1/3", "2/3", 0.25], ["Te", "2d", "2/3", "1/3", 0.25], ["O", "12i", 0.0056, 0.3578, 0.6334]], "relaxed_in": "r²SCAN", "starting_structure": "a calculated one from the Alexandria database"}, "ground_state": {"method": "r²SCAN", "program": "dft", "energy_above_hull_meV_per_atom": 44, "band_gap_eV": 2.88, "band_gap_with_spin_orbit_eV": 2.88, "magnetic_order": "none"}, "notes_on_the_results": {"notes": ["With 2% less and more volume (steps of 0.02 in ln V), and the shape and atoms relaxed, the pressure changes by +2.87 and −2.58 GPa, which is a bulk modulus of 136 GPa. Each 1% of volume changes a by 0.21% and c by 0.59%.", "The r²SCAN gap changes by +14 meV when squeezed and by −16 meV when stretched, so dE/d ln V is −0.74 eV and dE/dP is 5.4 meV per GPa.", "The least direct gap changes by +2 meV when squeezed and by −21 meV when stretched. Those make no single slope. The squeezed side alone gives a dE/d ln V of −0.08 eV and the stretched side −1.05, and neither counts as a result.", "A slope of under 1 eV in the volume is within the method's error, so even its sign is unsure."]}, "run_times": {"this_property": ["r²SCAN relaxation in a fixed cell, 5 runs (18 atoms, 320 k-points): from 11 s (2 steps) to 17 s (4 steps) on 16 vCPUs (AMD EPYC), summing to 64 s.", "r²SCAN single point with band energies, 3 runs (18 atoms, 48 k-points, bands at 25 k-points): 10 to 11 s each on 4 vCPUs (AMD EPYC), summing to 32 s.", "Together these used 19 vCPU-minutes."]}}